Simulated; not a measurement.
{"formula": "CuCo(SO4)2", "space_group": "P2_1/c", "property": "band gap and magnetic moments under pressure", "method": {"name": "r²SCAN+U (U = 2.3 eV on Co), from cells of slightly less and more volume with the shape and atoms relaxed, at 0 K", "program": "dft", "known_error": "In our tests of r²SCAN on nine mostly stiff crystals without moments, the gap's dE/d ln V was on average 1.0 eV from the measured one and its dE/dP 7 meV per GPa, though a soft crystal's error per GPa can be many times that, and those tests say nothing of a magnet's slopes."}, "notes": ["The remaining notes are on the crystal's structure and ground state.", "r²SCAN+U can choose the wrong magnetic order, or give one to a crystal that really has none."], "caution": "Some of these results are doubtful; see the notes after them.", "values": {"gap_slope_with_pressure_meV_per_GPa": 2.2, "gap_slope_with_log_volume_eV": -0.14, "least_direct_gap_slope_with_log_volume_eV": -0.45, "log_moment_slope_with_log_volume": 0.05, "hydrostatic_bulk_modulus_GPa": 61.2}, "structure": {"cell": {"a": 4.843, "b": 8.45, "c": 7.97, "beta": 122.2}, "sites": [["Cu", "2a", 0, 0, 0], ["Co", "2d", 0.5, 0, 0.5], ["S", "4e", 0.1903, 0.1828, 0.7283], ["O", "4e", 0.1201, 0.6365, 0.9486], ["O", "4e", 0.1873, 0.1379, 0.2412], ["O", "4e", 0.2355, 0.1231, 0.915], ["O", "4e", 0.4685, 0.1316, 0.716]], "relaxed_in": "r²SCAN+U (U = 2.3 eV on Co)", "starting_structure": "a guess, made by putting other elements into another crystal's structure, and relaxing or resizing it with learned potentials"}, "ground_state": {"method": "r²SCAN+U", "program": "dft", "energy_above_hull_meV_per_atom": 0, "band_gap_eV": 1.39, "magnetic_order": "antiferromagnetic"}, "notes_on_the_results": {"notes": ["With 2% less and more volume (steps of 0.02 in ln V), and the shape and atoms relaxed, in the same magnetic order, the pressure changes by +1.32 and −1.13 GPa, which is a bulk modulus of 61.2 GPa. Each 1% of volume changes a by 0.49%, b by 0.01% and c by 0.26%, and the angles too.", "The r²SCAN+U gap changes by +6 meV when squeezed and by 0 meV when stretched, so dE/d ln V is −0.14 eV and dE/dP is 2.2 meV per GPa. The two sides differ, so that slope is rough.", "The least direct gap changes by +12 meV when squeezed and by −6 meV when stretched, so its dE/d ln V is −0.45 eV and its dE/dP is 7.4 meV per GPa. The two sides differ, so that slope is rough.", "The integral of the spin density's size, which is 0.33 μB per atom, changes by −0.11% when squeezed and by +0.08% when stretched, so d ln m/d ln V is 0.05.", "Its elastic constants give a hydrostatic bulk modulus of 58.1 GPa instead, so the modulus and any slopes are rough.", "A slope of under 1 eV in the volume is within the method's error, so even its sign is unsure.", "The remaining notes are on the crystal's structure and ground state.", "The crystal has moments on Cu, which has no U, and in our tests on such compounds the gap in r²SCAN+U was typically a third of HSE06's."]}, "run_times": {"this_property": ["r²SCAN+U relaxation in a fixed cell, 9 runs (24 atoms, 144 k-points, spin-polarised): from 1.9 min (4 steps) to 5.8 min (6 steps) on 16 vCPUs (AMD EPYC), summing to 32 min.", "r²SCAN+U single point with band energies, 3 runs (24 atoms, 144 k-points, bands at 83 k-points, spin-polarised): 63 to 97 s each on 16 vCPUs (AMD EPYC), summing to 3.8 min.", "Together these used 9.6 vCPU-hours."]}}